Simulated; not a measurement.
{"formula": "ThPtIn", "space_group": "P-62m", "property": "surface energy and work function", "of": {"face": "(1 0 -1 0)", "terminations": ["In, with Pt at 0.57 Å beneath it as cut", "ThPtIn, with In at 1.63 Å beneath it as cut"]}, "method": {"name": "r²SCAN on a slab", "program": "dft", "known_error": "In our r²SCAN tests, work functions were 0.2 eV too low on average and up to 0.7 (37 faces of 16 crystals), and five elements' mean surface energies within 21% of measurement; compounds' are untested."}, "notes": ["The surface stress is rough: in our test on one face of a metal, it went from 0.8 to 1.9 N/m with the mesh and the thickness.", "The cut breaks 12.6 Th–In (3.45 Å), 9.4 Pt–In (2.81 to 2.92 Å), 9.4 Th–Pt (3.10 to 3.14 Å), 6.3 In–In (3.25 Å) and 6.3 Th–Th (3.97 Å) bonds per nm², for the two new faces together.", "The slab's two sides differ, so its energy and stress are their means, and any pair of numbers is in the order of the terminations.", "The slab is bare and stoichiometric. A learned potential (PET-OMat) chose its cut and starting positions, from which r²SCAN relaxed it, with its middle held. A reconstruction may have been missed, and no other thickness was tried.", "The values leave out spin–orbit coupling."], "structure": {"cell": {"a": 7.599, "c": 4.191}, "sites": [["Th", "3f", 0.4133, 0, 0], ["Pt", "1a", 0, 0, 0], ["Pt", "2d", "1/3", "2/3", 0.5], ["In", "3g", 0.753, 0, 0.5]], "relaxed_in": "r²SCAN", "starting_structure": "a calculated one from the Open Quantum Materials Database", "slab": {"atoms": 18, "thickness_A": 13.2, "surface_cell": {"a": 4.19, "b": 7.6, "gamma": 90.0}}}, "values": {"mean_surface_energy_J_per_m2": 1.41, "work_function_eV": [4.32, 3.68], "mean_tensile_surface_stress_averaged_over_directions_N_per_m": 1.8, "outer_atoms_move_out_from_slab_middle_A": [{"In": 0.2}, {"Pt": -0.32, "Th": -0.16, "In": 0.37}]}, "ground_state": {"method": "r²SCAN", "program": "dft", "energy_above_hull_meV_per_atom": 0, "magnetic_order": "none"}, "notes_on_the_results": {"notes": ["Another cut of this face gives 1.47 J/m²."]}, "run_times": {"this_property": ["The learned potential PET-OMat, first guess at the structure, which DFT may not use (9 atoms): 8 s on 4 vCPUs (AMD EPYC).", "The learned potential PET-OMat, screening and relaxations of candidate slabs, 3 runs (at most 112 atoms): from 17 s (1 face) to 3.1 min (11 faces) on 16 vCPUs (AMD EPYC), summing to 4.1 min.", "r²SCAN relaxation in a fixed cell, 4 runs (cell with vacuum): from 3.9 min (18 atoms, 45 k-points, 5 steps) to 13 min (36 atoms, 25 k-points, 5 steps) on 16 vCPUs, summing to 26 min.", "r²SCAN single point, 4 runs (cell with vacuum): from 77 s (27 atoms, 64 k-points) to 3.5 min (36 atoms, 49 k-points) on 16 vCPUs, summing to 8.2 min.", "r²SCAN single point, 3 runs (9 atoms): from 69 s (1,024 k-points) to 3.7 min (1,040 k-points) on 4 vCPUs, summing to 6.7 min.", "Together these used 11 vCPU-hours.", "These runs were for 4 cuts of its faces together."]}}